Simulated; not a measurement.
{"formula": "Sr3GeSe4", "space_group": "Pmn2_1", "property": "band gap", "method": {"name": "HSE06, without phonons or spin–orbit coupling, but for the values that name the coupling", "program": "dft", "known_error": "In our tests on 150 semiconductors to which it gave 1 to 4 eV, HSE06 missed the measured gap by 0.3 eV on average, and was up to about 1 eV too narrow in ionic ones."}, "notes": ["Coordinates of k are in the reciprocal axes of the conventional cell."], "values": {"band_gap_eV": 2.51, "gap_type": "direct", "valence_top_at": "zone-boundary point k = (0.5, 0.5, 0.5)", "conduction_bottom_at": "zone-boundary point k = (0.5, 0.5, 0.5)", "least_direct_gap_eV": 2.51, "band_gap_with_spin_orbit_eV": 2.49}, "structure": {"cell": {"a": 12.284, "b": 6.188, "c": 6.188}, "sites": [["Sr", "2a", 0, 0.2453, 0], ["Sr", "4b", 0.2499, 0.2488, 0.499], ["Ge", "2a", 0, 0.7816, 0.4642], ["Se", "2a", 0, 0.1922, 0.4971], ["Se", "2a", 0, 0.7484, 0.0538], ["Se", "4b", 0.2456, 0.7493, 0.4976]], "relaxed_in": "r²SCAN+rVV10", "starting_structure": "a calculated one from the Alexandria database"}, "ground_state": {"method": "r²SCAN+rVV10", "program": "dft", "energy_above_hull_meV_per_atom": 49, "band_gap_eV": 2.15, "magnetic_order": "none"}, "notes_on_the_results": {"notes": ["The conduction bands are as low at the zone-boundary point k = (0, 0.5, 0.5), to within 0.01 eV.", "The gap with spin–orbit coupling is HSE06's, less the 0.02 eV that the coupling takes from the gap in r²SCAN on this structure."]}, "run_times": {"this_property": ["HSE06 single point with band energies (16 atoms, 18 k-points, bands at 8 k-points): 39 s on 16 vCPUs (AMD EPYC).", "r²SCAN single point, 2 runs (16 atoms): 13 s (18 k-points) and 37 s (90 k-points) on 4 vCPUs (AMD EPYC).", "r²SCAN single point with band energies (16 atoms, 18 k-points, bands at 57 k-points): 24 s on 16 vCPUs (AMD EPYC).", "r²SCAN single point with band energies (16 atoms, 18 k-points, bands at 18 k-points): 31 s on 4 vCPUs (AMD EPYC).", "r²SCAN+SOC single point with band energies (16 atoms, 18 k-points, with a search for the band edges over many further k-points): 2.5 min on 16 vCPUs (AMD EPYC).", "Together these used 62 vCPU-minutes.", "Of these, the runs added for a study of the band edges with spin–orbit coupling (methods run: r²SCAN, r²SCAN+SOC) used 52 vCPU-minutes.", "A calculation may also rest on runs that weren't added for it."]}}